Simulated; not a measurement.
{"material": "amorphous Hf₀.₉Si₀.₁O₁.₇₁N₀.₁₉ on GaN", "family": "amorphous insulators on GaN and silicon carbide", "design": {"channel": "GaN", "host": "Hf", "guest": "Si", "share": 0.1, "nitrogen": 0.1}, "what": "one periodic stack of amorphous Hf₀.₉Si₀.₁O₁.₇₁N₀.₁₉ and GaN(0001), with two interfaces", "formula": "Ga120Hf33H18N128O71Si4", "method": "Quenched from the melt with the learned potential PET-MAD, and partly relaxed in r²SCAN with the channel's inner planes held. The barriers use this stack's line-up, HSE06 edges for the channel, and dielectric-dependent PBE0 edges for the vibrating glass. The channel is two mirrored halves, whose backs are capped with hydrogen and face each other across a gap.", "check_against_measurements": {"summary": "Barriers for holes were compared with 18 photoemission values from three groups, mostly of simple oxides on GaN. A change of insulator within one group's values was 0.63 eV off, against 1.03 eV for predicting no change, but among the metal oxides alone it was hardly better than predicting no change. Barriers for electrons failed the same check (1.6 eV off, no better than no change), and oxynitrides, the interface's own dipole and the other properties are unchecked.", "properties": {"barrier for holes": {"bar": "missed, with an error in a change of 0.63 eV, where 0.5 was allowed and predicting no change gives 1.03", "least_change_taken_as_resolved": "0.65 eV"}}, "failed": {"barrier for electrons": "an error in a change of 1.63 eV, against a bar of 0.50 and 1.60 for predicting no change"}}, "known_limit": "Against 12 measured cases on GaN and SiC, ten of this method's conduction edges were within about 0.8 eV, as often high as low. MgO's was about 3 eV too low, and that of an oxide of Al and Ti 1.5 eV too high. So a change in the barrier for electrons between insulators was no better than predicting none.", "caveats": ["By our own rule, a cell is partly crystallised if its cations' strongest Bragg peak is over half a perfect crystal's. Glassy ones have 0.15 to 0.4 of it, and some lie between.", "The hybrid's gaps of these glasses can miss those of real films by about 2 eV either way. Silica's is 9.9 eV against a measured 8.9 (Afanas'ev and Stesmans, 2000), and MgO's barriers on GaN are 2.3 eV for holes and 0.1 for electrons, against a measured 1.2 and 2.8 (Supardan and colleagues, 2019)."], "against_photoemission": "This very pair wasn't compared. In the check's HfO₂ on GaN, the barrier for holes is 0.31 eV above the median of 2 series of measurements (whose values span 1.3 eV). Nitrogen moves the valence edge, and this design may miss by another amount.", "quench_ps": 13.8, "partly_crystallised": false, "strongest_bragg_peak_of_the_cations": 0.297, "barriers_ev": {"electrons": 1.817, "holes": 0.494}, "r2scan_gap_at_one_k_point_ev": 1.566, "largest_force_left_ev_angstrom": 0.073, "structure_from_learned_potential": {"lattice_angstrom": [[9.567, 5.524, 0.0], [-9.567, 5.524, 0.0], [0.0, 0.0, 44.926]], "sites_fractional": [["Ga", 0.0037, 0.5047, 0.6259], ["Ga", 0.1676, 0.8355, 0.622], ["Ga", 0.9994, 0.0006, 0.6238], ["Ga", 0.1681, 0.3353, 0.6258], ["Ga", 0.3334, 0.6678, 0.6253], ["Ga", 0.3332, 0.1663, 0.6238], ["Ga", 0.4985, 0.4943, 0.6234], ["Ga", 0.667, 0.8346, 0.6237], ["Ga", 0.5021, 0.0042, 0.6234], ["Ga", 0.6685, 0.3326, 0.6258], ["Ga", 0.8347, 0.6699, 0.6254], ["Ga", 0.8278, 0.162, 0.6249], ["N", 0.1695, 0.668, 0.6099], ["N", 0.3343, 0.0017, 0.6091], ["N", 0.1665, 0.168, 0.6104], ["N", 0.3341, 0.5014, 0.6104], ["N", 0.4994, 0.8339, 0.611], ["N", 0.5019, 0.3314, 0.6103], ["N", 0.6658, 0.6643, 0.6108], ["N", 0.8324, 0.9979, 0.6092], ["N", 0.6673, 0.1687, 0.6091], ["N", 0.8355, 0.503, 0.612], ["N", 0.9992, 0.8345, 0.6097], ["N", 0.9988, 0.3346, 0.6116], ["Ga", 0.1671, 0.6662, 0.5665], ["Ga", 0.3338, 0.0006, 0.5662], ["Ga", 0.1666, 0.167, 0.5669], ["Ga", 0.333, 0.5, 0.5669], ["Ga", 0.4997, 0.8332, 0.5669], ["Ga", 0.5007, 0.3328, 0.5667], ["Ga", 0.6669, 0.6663, 0.5669], ["Ga", 0.8333, 0.0, 0.5664], ["Ga", 0.6672, 0.1673, 0.5665], ["Ga", 0.8338, 0.5002, 0.5676], ["Ga", 0.9994, 0.8335, 0.5664], ["Ga", 0.9997, 0.3335, 0.5676], ["N", 0.0, 0.5, 0.5525], ["N", 0.1667, 0.8333, 0.5525], ["N", 0.0, 0.0, 0.5525], ["N", 0.1667, 0.3333, 0.5525], ["N", 0.3333, 0.6667, 0.5525], ["N", 0.3333, 0.1667, 0.5525], ["N", 0.5, 0.5, 0.5525], ["N", 0.6667, 0.8333, 0.5525], ["N", 0.5, 0.0, 0.5525], ["N", 0.6667, 0.3333, 0.5525], ["N", 0.8333, 0.6667, 0.5525], ["N", 0.8333, 0.1667, 0.5525], ["Ga", 0.0, 0.5, 0.5089], ["Ga", 0.1667, 0.8333, 0.5089], ["Ga", 0.0, 0.0, 0.5089], ["Ga", 0.1667, 0.3333, 0.5089], ["Ga", 0.3333, 0.6667, 0.5089], ["Ga", 0.3333, 0.1667, 0.5089], ["Ga", 0.5, 0.5, 0.5089], ["Ga", 0.6667, 0.8333, 0.5089], ["Ga", 0.5, 0.0, 0.5089], ["Ga", 0.6667, 0.3333, 0.5089], ["Ga", 0.8333, 0.6667, 0.5089], ["Ga", 0.8333, 0.1667, 0.5089], ["N", 0.1667, 0.6667, 0.4947], ["N", 0.3333, 1.0, 0.4947], ["N", 0.1667, 0.1667, 0.4947], ["N", 0.3333, 0.5, 0.4947], ["N", 0.5, 0.8333, 0.4947], ["N", 0.5, 0.3333, 0.4947], ["N", 0.6667, 0.6667, 0.4947], ["N", 0.8333, 1.0, 0.4947], ["N", 0.6667, 0.1667, 0.4947], ["N", 0.8333, 0.5, 0.4947], ["N", 0.0, 0.8333, 0.4947], ["N", 1.0, 0.3333, 0.4947], ["Ga", 0.1667, 0.6667, 0.4511], ["Ga", 0.3333, 1.0, 0.4511], ["Ga", 0.1667, 0.1667, 0.4511], ["Ga", 0.3333, 0.5, 0.4511], ["Ga", 0.5, 0.8333, 0.4511], ["Ga", 0.5, 0.3333, 0.4511], ["Ga", 0.6667, 0.6667, 0.4511], ["Ga", 0.8333, 1.0, 0.4511], ["Ga", 0.6667, 0.1667, 0.4511], ["Ga", 0.8333, 0.5, 0.4511], ["Ga", 0.0, 0.8333, 0.4511], ["Ga", 1.0, 0.3333, 0.4511], ["N", 0.0, 0.5, 0.4369], ["N", 0.1667, 0.8333, 0.4369], ["N", 0.0, 0.0, 0.4369], ["N", 0.1667, 0.3333, 0.4369], ["N", 0.3333, 0.6667, 0.4369], ["N", 0.3333, 0.1667, 0.4369], ["N", 0.5, 0.5, 0.4369], ["N", 0.6667, 0.8333, 0.4369], ["N", 0.5, 0.0, 0.4369], ["N", 0.6667, 0.3333, 0.4369], ["N", 0.8333, 0.6667, 0.4369], ["N", 0.8333, 0.1667, 0.4369], ["Ga", 0.0, 0.5, 0.3933], ["Ga", 0.1667, 0.8333, 0.3933], ["Ga", 0.0, 0.0, 0.3933], ["Ga", 0.1667, 0.3333, 0.3933], ["Ga", 0.3333, 0.6667, 0.3933], ["Ga", 0.3333, 0.1667, 0.3933], ["Ga", 0.5, 0.5, 0.3933], ["Ga", 0.6667, 0.8333, 0.3933], ["Ga", 0.5, 0.0, 0.3933], ["Ga", 0.6667, 0.3333, 0.3933], ["Ga", 0.8333, 0.6667, 0.3933], ["Ga", 0.8333, 0.1667, 0.3933], ["N", 0.1667, 0.6667, 0.379], ["N", 0.3333, 1.0, 0.379], ["N", 0.1667, 0.1667, 0.379], ["N", 0.3333, 0.5, 0.379], ["N", 0.5, 0.8333, 0.379], ["N", 0.5, 0.3333, 0.379], ["N", 0.6667, 0.6667, 0.379], ["N", 0.8333, 1.0, 0.379], ["N", 0.6667, 0.1667, 0.379], ["N", 0.8333, 0.5, 0.379], ["N", 0.0, 0.8333, 0.379], ["N", 1.0, 0.3333, 0.379], ["H", 0.3333, 1.0, 0.3563], ["H", 0.1667, 0.1667, 0.3563], ["H", 0.3333, 0.5, 0.3563], ["H", 0.5, 0.8333, 0.3563], ["H", 0.6667, 0.6667, 0.3563], ["H", 0.6667, 0.1667, 0.3563], ["H", 0.8333, 0.5, 0.3563], ["H", 0.0, 0.8333, 0.3563], ["H", 1.0, 0.3333, 0.3563], ["Ga", 0.9942, 0.4922, 0.0002], ["Ga", 0.1627, 0.8309, 0.0017], ["Ga", 0.0065, 0.01, 0.9982], ["Ga", 0.163, 0.3376, 0.0023], ["Ga", 0.3299, 0.6649, 0.9978], ["Ga", 0.3286, 0.1612, 0.001], ["Ga", 0.4919, 0.4961, 0.0005], ["Ga", 0.6658, 0.8327, 0.0047], ["Ga", 0.499, 0.0014, 0.0033], ["Ga", 0.6653, 0.3332, 0.0013], ["Ga", 0.831, 0.6658, 0.995], ["Ga", 0.829, 0.1656, 0.0038], ["N", 0.1622, 0.6614, 0.0138], ["N", 0.3286, 0.9956, 0.0161], ["N", 0.1664, 0.1716, 0.015], ["N", 0.3341, 0.5044, 0.0155], ["N", 0.4991, 0.8313, 0.0146], ["N", 0.4959, 0.3309, 0.014], ["N", 0.6651, 0.664, 0.0123], ["N", 0.834, 0.9983, 0.0142], ["N", 0.6648, 0.1679, 0.0161], ["N", 0.8317, 0.5037, 0.014], ["N", 0.9953, 0.8362, 0.012], ["N", 0.993, 0.3302, 0.0164], ["Ga", 0.1664, 0.6654, 0.0574], ["Ga", 0.3322, 0.9994, 0.0587], ["Ga", 0.1666, 0.1673, 0.058], ["Ga", 0.3339, 0.5013, 0.0582], ["Ga", 0.4985, 0.8321, 0.0584], ["Ga", 0.4992, 0.3327, 0.0577], ["Ga", 0.6672, 0.665, 0.0575], ["Ga", 0.8348, 0.0003, 0.0585], ["Ga", 0.6665, 0.1674, 0.0589], ["Ga", 0.8338, 0.5012, 0.0573], ["Ga", 0.9986, 0.8335, 0.0567], ["Ga", 0.9998, 0.3341, 0.059], ["N", 0.0, 0.5, 0.0721], ["N", 0.1667, 0.8333, 0.0721], ["N", 0.0, 0.0, 0.0721], ["N", 0.1667, 0.3333, 0.0721], ["N", 0.3333, 0.6667, 0.0721], ["N", 0.3333, 0.1667, 0.0721], ["N", 0.5, 0.5, 0.0721], ["N", 0.6667, 0.8333, 0.0721], ["N", 0.5, 0.0, 0.0721], ["N", 0.6667, 0.3333, 0.0721], ["N", 0.8333, 0.6667, 0.0721], ["N", 0.8333, 0.1667, 0.0721], ["Ga", 0.0, 0.5, 0.1156], ["Ga", 0.1667, 0.8333, 0.1156], ["Ga", 0.0, 0.0, 0.1156], ["Ga", 0.1667, 0.3333, 0.1156], ["Ga", 0.3333, 0.6667, 0.1156], ["Ga", 0.3333, 0.1667, 0.1156], ["Ga", 0.5, 0.5, 0.1156], ["Ga", 0.6667, 0.8333, 0.1156], ["Ga", 0.5, 0.0, 0.1156], ["Ga", 0.6667, 0.3333, 0.1156], ["Ga", 0.8333, 0.6667, 0.1156], ["Ga", 0.8333, 0.1667, 0.1156], ["N", 0.1667, 0.6667, 0.1299], ["N", 0.3333, 1.0, 0.1299], ["N", 0.1667, 0.1667, 0.1299], ["N", 0.3333, 0.5, 0.1299], ["N", 0.5, 0.8333, 0.1299], ["N", 0.5, 0.3333, 0.1299], ["N", 0.6667, 0.6667, 0.1299], ["N", 0.8333, 1.0, 0.1299], ["N", 0.6667, 0.1667, 0.1299], ["N", 0.8333, 0.5, 0.1299], ["N", 0.0, 0.8333, 0.1299], ["N", 1.0, 0.3333, 0.1299], ["Ga", 0.1667, 0.6667, 0.1734], ["Ga", 0.3333, 1.0, 0.1734], ["Ga", 0.1667, 0.1667, 0.1734], ["Ga", 0.3333, 0.5, 0.1734], ["Ga", 0.5, 0.8333, 0.1734], ["Ga", 0.5, 0.3333, 0.1734], ["Ga", 0.6667, 0.6667, 0.1734], ["Ga", 0.8333, 1.0, 0.1734], ["Ga", 0.6667, 0.1667, 0.1734], ["Ga", 0.8333, 0.5, 0.1734], ["Ga", 0.0, 0.8333, 0.1734], ["Ga", 1.0, 0.3333, 0.1734], ["N", 0.0, 0.5, 0.1877], ["N", 0.1667, 0.8333, 0.1877], ["N", 0.0, 0.0, 0.1877], ["N", 0.1667, 0.3333, 0.1877], ["N", 0.3333, 0.6667, 0.1877], ["N", 0.3333, 0.1667, 0.1877], ["N", 0.5, 0.5, 0.1877], ["N", 0.6667, 0.8333, 0.1877], ["N", 0.5, 0.0, 0.1877], ["N", 0.6667, 0.3333, 0.1877], ["N", 0.8333, 0.6667, 0.1877], ["N", 0.8333, 0.1667, 0.1877], ["Ga", 0.0, 0.5, 0.2312], ["Ga", 0.1667, 0.8333, 0.2312], ["Ga", 0.0, 0.0, 0.2312], ["Ga", 0.1667, 0.3333, 0.2312], ["Ga", 0.3333, 0.6667, 0.2312], ["Ga", 0.3333, 0.1667, 0.2312], ["Ga", 0.5, 0.5, 0.2312], ["Ga", 0.6667, 0.8333, 0.2312], ["Ga", 0.5, 0.0, 0.2312], ["Ga", 0.6667, 0.3333, 0.2312], ["Ga", 0.8333, 0.6667, 0.2312], ["Ga", 0.8333, 0.1667, 0.2312], ["N", 0.1667, 0.6667, 0.2455], ["N", 0.3333, 1.0, 0.2455], ["N", 0.1667, 0.1667, 0.2455], ["N", 0.3333, 0.5, 0.2455], ["N", 0.5, 0.8333, 0.2455], ["N", 0.5, 0.3333, 0.2455], ["N", 0.6667, 0.6667, 0.2455], ["N", 0.8333, 1.0, 0.2455], ["N", 0.6667, 0.1667, 0.2455], ["N", 0.8333, 0.5, 0.2455], ["N", 0.0, 0.8333, 0.2455], ["N", 1.0, 0.3333, 0.2455], ["H", 0.3333, 1.0, 0.2682], ["H", 0.1667, 0.1667, 0.2682], ["H", 0.3333, 0.5, 0.2682], ["H", 0.5, 0.8333, 0.2682], ["H", 0.6667, 0.6667, 0.2682], ["H", 0.6667, 0.1667, 0.2682], ["H", 0.8333, 0.5, 0.2682], ["H", 0.0, 0.8333, 0.2682], ["H", 1.0, 0.3333, 0.2682], ["O", 0.3241, 0.0098, 0.9064], ["Si", 0.3028, 0.6973, 0.8908], ["Hf", 0.16, 0.4915, 0.6919], ["Hf", 0.963, 0.2585, 0.8695], ["Hf", 0.3353, 0.3004, 0.697], ["O", 0.7288, 0.844, 0.8846], ["O", 0.4933, 0.0003, 0.9634], ["O", 0.8035, 0.9893, 0.7763], ["O", 0.4971, 0.0507, 0.7178], ["O", 0.3982, 0.4061, 0.7793], ["O", 0.4458, 0.4861, 0.8424], ["O", 0.5099, 0.3587, 0.7275], ["O", 0.733, 0.7691, 0.823], ["O", 0.942, 0.3989, 0.8985], ["O", 0.2821, 0.1082, 0.9627], ["Hf", 0.6452, 0.8518, 0.7978], ["O", 0.0486, 0.5569, 0.6669], ["N", 0.3716, 0.5017, 0.7202], ["Hf", 0.2136, 0.1156, 0.924], ["O", 0.708, 0.2618, 0.7352], ["O", 0.337, 0.6529, 0.6683], ["O", 0.4326, 0.2777, 0.9129], ["O", 0.3004, 0.1129, 0.7204], ["Hf", 0.0, 0.6415, 0.9361], ["Hf", 0.677, 0.1755, 0.6893], ["O", 0.4804, 0.4716, 0.6655], ["O", 0.6601, 0.6924, 0.7167], ["O", 0.5616, 0.9796, 0.8011], ["O", 0.9668, 0.8337, 0.7176], ["Hf", 0.52, 0.1809, 0.889], ["Hf", 0.4951, 0.6323, 0.6869], ["O", 0.1623, 0.3983, 0.7983], ["O", 0.7146, 0.558, 0.8445], ["Hf", 0.3873, 0.8572, 0.8269], ["O", 0.8866, 0.1339, 0.9099], ["N", 0.5309, 0.2152, 0.7962], ["Hf", 0.5439, 0.4029, 0.8142], ["N", 0.8269, 0.6567, 0.9522], ["Hf", 0.301, 0.4751, 0.9363], ["O", 0.0584, 0.0546, 0.7634], ["Hf", 0.882, 0.7066, 0.813], ["O", 0.2049, 0.2879, 0.9181], ["Hf", 0.0813, 0.5323, 0.8154], ["O", 0.8545, 0.3363, 0.8416], ["O", 0.3457, 0.688, 0.9571], ["Si", 0.9319, 0.0795, 0.7544], ["Hf", 0.9141, 0.3982, 0.7438], ["O", 0.4982, 0.0218, 0.6643], ["Hf", 0.3279, 0.9919, 0.6891], ["O", 0.3045, 0.0435, 0.7734], ["Hf", 0.7992, 0.2935, 0.9309], ["O", 0.6562, 0.8029, 0.665], ["O", 0.9883, 0.8653, 0.8419], ["Hf", 0.2372, 0.3506, 0.8333], ["O", 0.9789, 0.0014, 0.6655], ["O", 0.639, 0.113, 0.9108], ["O", 0.7722, 0.8996, 0.9443], ["O", 0.5367, 0.7009, 0.7716], ["Hf", 0.6128, 0.6662, 0.8594], ["O", 0.8275, 0.1585, 0.9623], ["O", 0.5275, 0.7933, 0.8452], ["O", 0.1276, 0.4423, 0.8513], ["Hf", 0.4949, 0.1877, 0.7467], ["Hf", 0.5524, 0.5485, 0.751], ["O", 0.1575, 0.4058, 0.9661], ["Hf", 0.8277, 0.7866, 0.9165], ["O", 0.2575, 0.7483, 0.8613], ["N", 0.801, 0.1244, 0.6656], ["O", 0.8584, 0.7018, 0.6671], ["O", 0.9543, 0.3304, 0.7027], ["Hf", 0.8263, 0.8443, 0.6919], ["O", 0.3247, 0.2223, 0.8228], ["Si", 0.3518, 0.1054, 0.8068], ["O", 0.2576, 0.6975, 0.8027], ["Hf", 0.6603, 0.1688, 0.8261], ["O", 0.9514, 0.4695, 0.9585], ["O", 0.1967, 0.8313, 0.7184], ["O", 0.1722, 0.8479, 0.6628], ["O", 0.0388, 0.9224, 0.9077], ["Si", 0.8815, 0.0673, 0.9427], ["Hf", 0.3466, 0.8781, 0.938], ["O", 0.1534, 0.8029, 0.9602], ["O", 0.6422, 0.6019, 0.9025], ["O", 0.1586, 0.2433, 0.7207], ["Hf", 0.6411, 0.9698, 0.8808], ["O", 0.9254, 0.6637, 0.8949], ["Hf", 0.0166, 0.7016, 0.6927], ["O", 0.3297, 0.1595, 0.6654], ["O", 0.6815, 0.543, 0.7849], ["O", 0.9314, 0.4578, 0.7859], ["O", 0.0221, 0.0784, 0.9579], ["O", 0.0108, 0.7802, 0.7797], ["Hf", 0.9825, 0.1739, 0.6864], ["O", 0.0955, 0.1979, 0.8571], ["O", 0.3271, 0.5685, 0.8953], ["O", 0.2827, 0.9679, 0.8287], ["Hf", 0.6055, 0.4438, 0.9318], ["O", 0.8738, 0.0228, 0.72], ["N", 0.7017, 0.3737, 0.9042], ["Hf", 0.119, 0.9199, 0.7498], ["O", 0.4468, 0.8333, 0.904], ["O", 0.9792, 0.2437, 0.7578], ["Hf", 0.2097, 0.3805, 0.7549], ["O", 0.1811, 0.695, 0.9123], ["O", 0.6759, 0.3209, 0.6665], ["Hf", 0.82, 0.4703, 0.8664], ["O", 0.1443, 0.5045, 0.7379], ["N", 0.9899, 0.6313, 0.84], ["O", 0.9278, 0.5597, 0.7231], ["N", 0.1717, 0.3359, 0.6682], ["O", 0.6653, 0.3316, 0.9604], ["N", 0.5248, 0.0406, 0.8571], ["Hf", 0.09, 0.811, 0.8666], ["O", 0.6062, 0.305, 0.8501], ["O", 0.7858, 0.0916, 0.8502], ["O", 0.4668, 0.4808, 0.9586]]}, "structure_after_r2scan": {"lattice_angstrom": [[9.567, 5.524, 0.0], [-9.567, 5.524, 0.0], [0.0, 0.0, 44.926]], "sites_fractional": [["Ga", 0.0068, 0.5047, 0.6259], ["Ga", 0.1706, 0.8361, 0.6219], ["Ga", 0.0014, 0.0007, 0.6237], ["Ga", 0.1704, 0.3354, 0.6257], ["Ga", 0.3355, 0.6673, 0.6252], ["Ga", 0.3354, 0.1665, 0.6235], ["Ga", 0.5009, 0.495, 0.6233], ["Ga", 0.6699, 0.8351, 0.6238], ["Ga", 0.5046, 0.0047, 0.6232], ["Ga", 0.671, 0.3329, 0.6254], ["Ga", 0.8376, 0.67, 0.6253], ["Ga", 0.8305, 0.1619, 0.6249], ["N", 0.172, 0.6684, 0.6099], ["N", 0.3369, 0.0023, 0.6089], ["N", 0.1685, 0.168, 0.6103], ["N", 0.3366, 0.5018, 0.6102], ["N", 0.5016, 0.834, 0.611], ["N", 0.5043, 0.3321, 0.6101], ["N", 0.6686, 0.6646, 0.6107], ["N", 0.8346, 0.9977, 0.609], ["N", 0.6698, 0.1689, 0.609], ["N", 0.8386, 0.5034, 0.6119], ["N", 0.0019, 0.8348, 0.6097], ["N", 0.0013, 0.3351, 0.6114], ["Ga", 0.1674, 0.6663, 0.5667], ["Ga", 0.3342, 0.0007, 0.5662], ["Ga", 0.1667, 0.1671, 0.5669], ["Ga", 0.3332, 0.5001, 0.5669], ["Ga", 0.4999, 0.8333, 0.5671], ["Ga", 0.501, 0.333, 0.5668], ["Ga", 0.6673, 0.6664, 0.567], ["Ga", 0.8335, 0.0, 0.5664], ["Ga", 0.6674, 0.1673, 0.5665], ["Ga", 0.8343, 0.5004, 0.5677], ["Ga", 0.9997, 0.8337, 0.5665], ["Ga", 0.0, 0.3336, 0.5677], ["N", 0.0, 0.5, 0.5525], ["N", 0.1667, 0.8333, 0.5525], ["N", 0.0, 0.0, 0.5525], ["N", 0.1667, 0.3333, 0.5525], ["N", 0.3333, 0.6667, 0.5525], ["N", 0.3333, 0.1667, 0.5525], ["N", 0.5, 0.5, 0.5525], ["N", 0.6667, 0.8333, 0.5525], ["N", 0.5, 0.0, 0.5525], ["N", 0.6667, 0.3333, 0.5525], ["N", 0.8333, 0.6667, 0.5525], ["N", 0.8333, 0.1667, 0.5525], ["Ga", 0.0, 0.5, 0.5089], ["Ga", 0.1667, 0.8333, 0.5089], ["Ga", 0.0, 0.0, 0.5089], ["Ga", 0.1667, 0.3333, 0.5089], ["Ga", 0.3333, 0.6667, 0.5089], ["Ga", 0.3333, 0.1667, 0.5089], ["Ga", 0.5, 0.5, 0.5089], ["Ga", 0.6667, 0.8333, 0.5089], ["Ga", 0.5, 0.0, 0.5089], ["Ga", 0.6667, 0.3333, 0.5089], ["Ga", 0.8333, 0.6667, 0.5089], ["Ga", 0.8333, 0.1667, 0.5089], ["N", 0.1667, 0.6667, 0.4947], ["N", 0.3333, 1.0, 0.4947], ["N", 0.1667, 0.1667, 0.4947], ["N", 0.3333, 0.5, 0.4947], ["N", 0.5, 0.8333, 0.4947], ["N", 0.5, 0.3333, 0.4947], ["N", 0.6667, 0.6667, 0.4947], ["N", 0.8333, 1.0, 0.4947], ["N", 0.6667, 0.1667, 0.4947], ["N", 0.8333, 0.5, 0.4947], ["N", 0.0, 0.8333, 0.4947], ["N", 1.0, 0.3333, 0.4947], ["Ga", 0.1667, 0.6667, 0.4511], ["Ga", 0.3333, 1.0, 0.4511], ["Ga", 0.1667, 0.1667, 0.4511], ["Ga", 0.3333, 0.5, 0.4511], ["Ga", 0.5, 0.8333, 0.4511], ["Ga", 0.5, 0.3333, 0.4511], ["Ga", 0.6667, 0.6667, 0.4511], ["Ga", 0.8333, 1.0, 0.4511], ["Ga", 0.6667, 0.1667, 0.4511], ["Ga", 0.8333, 0.5, 0.4511], ["Ga", 0.0, 0.8333, 0.4511], ["Ga", 1.0, 0.3333, 0.4511], ["N", 0.0, 0.5, 0.4369], ["N", 0.1667, 0.8333, 0.4369], ["N", 0.0, 0.0, 0.4369], ["N", 0.1667, 0.3333, 0.4369], ["N", 0.3333, 0.6667, 0.4369], ["N", 0.3333, 0.1667, 0.4369], ["N", 0.5, 0.5, 0.4369], ["N", 0.6667, 0.8333, 0.4369], ["N", 0.5, 0.0, 0.4369], ["N", 0.6667, 0.3333, 0.4369], ["N", 0.8333, 0.6667, 0.4369], ["N", 0.8333, 0.1667, 0.4369], ["Ga", 0.0, 0.5, 0.3933], ["Ga", 0.1667, 0.8333, 0.3933], ["Ga", 0.0, 0.0, 0.3933], ["Ga", 0.1667, 0.3333, 0.3933], ["Ga", 0.3333, 0.6667, 0.3933], ["Ga", 0.3333, 0.1667, 0.3933], ["Ga", 0.5, 0.5, 0.3933], ["Ga", 0.6667, 0.8333, 0.3933], ["Ga", 0.5, 0.0, 0.3933], ["Ga", 0.6667, 0.3333, 0.3933], ["Ga", 0.8333, 0.6667, 0.3933], ["Ga", 0.8333, 0.1667, 0.3933], ["N", 0.1667, 0.6667, 0.379], ["N", 0.3333, 1.0, 0.379], ["N", 0.1667, 0.1667, 0.379], ["N", 0.3333, 0.5, 0.379], ["N", 0.5, 0.8333, 0.379], ["N", 0.5, 0.3333, 0.379], ["N", 0.6667, 0.6667, 0.379], ["N", 0.8333, 1.0, 0.379], ["N", 0.6667, 0.1667, 0.379], ["N", 0.8333, 0.5, 0.379], ["N", 0.0, 0.8333, 0.379], ["N", 1.0, 0.3333, 0.379], ["H", 0.3333, 1.0, 0.3563], ["H", 0.1667, 0.1667, 0.3563], ["H", 0.3333, 0.5, 0.3563], ["H", 0.5, 0.8333, 0.3563], ["H", 0.6667, 0.6667, 0.3563], ["H", 0.6667, 0.1667, 0.3563], ["H", 0.8333, 0.5, 0.3563], ["H", 0.0, 0.8333, 0.3563], ["H", 1.0, 0.3333, 0.3563], ["Ga", 0.9935, 0.4911, 0.0001], ["Ga", 0.1631, 0.8309, 0.0017], ["Ga", 0.0045, 0.0074, 0.9988], ["Ga", 0.1614, 0.3373, 0.0025], ["Ga", 0.3316, 0.6658, 0.998], ["Ga", 0.3273, 0.1609, 0.0006], ["Ga", 0.4911, 0.4958, 0.0001], ["Ga", 0.6716, 0.836, 0.9972], ["Ga", 0.4989, 0.0005, 0.0027], ["Ga", 0.6639, 0.3335, 0.0016], ["Ga", 0.8297, 0.6637, 0.9962], ["Ga", 0.8293, 0.1647, 0.004], ["N", 0.1622, 0.661, 0.0138], ["N", 0.329, 0.9961, 0.0158], ["N", 0.165, 0.1708, 0.0147], ["N", 0.333, 0.5035, 0.0153], ["N", 0.504, 0.8322, 0.0132], ["N", 0.4944, 0.3308, 0.0141], ["N", 0.6635, 0.6655, 0.0115], ["N", 0.8333, 0.9976, 0.0141], ["N", 0.6644, 0.1677, 0.0158], ["N", 0.8312, 0.5019, 0.0145], ["N", 0.9959, 0.8352, 0.0126], ["N", 0.9921, 0.33, 0.0167], ["Ga", 0.1664, 0.6653, 0.0574], ["Ga", 0.3325, 0.9995, 0.0585], ["Ga", 0.1663, 0.167, 0.0579], ["Ga", 0.3339, 0.5014, 0.058], ["Ga", 0.5009, 0.8322, 0.0571], ["Ga", 0.4989, 0.333, 0.0577], ["Ga", 0.6667, 0.6669, 0.0565], ["Ga", 0.8332, 0.9986, 0.0578], ["Ga", 0.6662, 0.1672, 0.0588], ["Ga", 0.8336, 0.5011, 0.0575], ["Ga", 0.9987, 0.8334, 0.0569], ["Ga", 0.9993, 0.3338, 0.0591], ["N", 0.0, 0.5, 0.0721], ["N", 0.1667, 0.8333, 0.0721], ["N", 0.0, 0.0, 0.0721], ["N", 0.1667, 0.3333, 0.0721], ["N", 0.3333, 0.6667, 0.0721], ["N", 0.3333, 0.1667, 0.0721], ["N", 0.5, 0.5, 0.0721], ["N", 0.6667, 0.8333, 0.0721], ["N", 0.5, 0.0, 0.0721], ["N", 0.6667, 0.3333, 0.0721], ["N", 0.8333, 0.6667, 0.0721], ["N", 0.8333, 0.1667, 0.0721], ["Ga", 0.0, 0.5, 0.1156], ["Ga", 0.1667, 0.8333, 0.1156], ["Ga", 0.0, 0.0, 0.1156], ["Ga", 0.1667, 0.3333, 0.1156], ["Ga", 0.3333, 0.6667, 0.1156], ["Ga", 0.3333, 0.1667, 0.1156], ["Ga", 0.5, 0.5, 0.1156], ["Ga", 0.6667, 0.8333, 0.1156], ["Ga", 0.5, 0.0, 0.1156], ["Ga", 0.6667, 0.3333, 0.1156], ["Ga", 0.8333, 0.6667, 0.1156], ["Ga", 0.8333, 0.1667, 0.1156], ["N", 0.1667, 0.6667, 0.1299], ["N", 0.3333, 1.0, 0.1299], ["N", 0.1667, 0.1667, 0.1299], ["N", 0.3333, 0.5, 0.1299], ["N", 0.5, 0.8333, 0.1299], ["N", 0.5, 0.3333, 0.1299], ["N", 0.6667, 0.6667, 0.1299], ["N", 0.8333, 1.0, 0.1299], ["N", 0.6667, 0.1667, 0.1299], ["N", 0.8333, 0.5, 0.1299], ["N", 0.0, 0.8333, 0.1299], ["N", 1.0, 0.3333, 0.1299], ["Ga", 0.1667, 0.6667, 0.1734], ["Ga", 0.3333, 1.0, 0.1734], ["Ga", 0.1667, 0.1667, 0.1734], ["Ga", 0.3333, 0.5, 0.1734], ["Ga", 0.5, 0.8333, 0.1734], ["Ga", 0.5, 0.3333, 0.1734], ["Ga", 0.6667, 0.6667, 0.1734], ["Ga", 0.8333, 1.0, 0.1734], ["Ga", 0.6667, 0.1667, 0.1734], ["Ga", 0.8333, 0.5, 0.1734], ["Ga", 0.0, 0.8333, 0.1734], ["Ga", 1.0, 0.3333, 0.1734], ["N", 0.0, 0.5, 0.1877], ["N", 0.1667, 0.8333, 0.1877], ["N", 0.0, 0.0, 0.1877], ["N", 0.1667, 0.3333, 0.1877], ["N", 0.3333, 0.6667, 0.1877], ["N", 0.3333, 0.1667, 0.1877], ["N", 0.5, 0.5, 0.1877], ["N", 0.6667, 0.8333, 0.1877], ["N", 0.5, 0.0, 0.1877], ["N", 0.6667, 0.3333, 0.1877], ["N", 0.8333, 0.6667, 0.1877], ["N", 0.8333, 0.1667, 0.1877], ["Ga", 0.0, 0.5, 0.2312], ["Ga", 0.1667, 0.8333, 0.2312], ["Ga", 0.0, 0.0, 0.2312], ["Ga", 0.1667, 0.3333, 0.2312], ["Ga", 0.3333, 0.6667, 0.2312], ["Ga", 0.3333, 0.1667, 0.2312], ["Ga", 0.5, 0.5, 0.2312], ["Ga", 0.6667, 0.8333, 0.2312], ["Ga", 0.5, 0.0, 0.2312], ["Ga", 0.6667, 0.3333, 0.2312], ["Ga", 0.8333, 0.6667, 0.2312], ["Ga", 0.8333, 0.1667, 0.2312], ["N", 0.1667, 0.6667, 0.2455], ["N", 0.3333, 1.0, 0.2455], ["N", 0.1667, 0.1667, 0.2455], ["N", 0.3333, 0.5, 0.2455], ["N", 0.5, 0.8333, 0.2455], ["N", 0.5, 0.3333, 0.2455], ["N", 0.6667, 0.6667, 0.2455], ["N", 0.8333, 1.0, 0.2455], ["N", 0.6667, 0.1667, 0.2455], ["N", 0.8333, 0.5, 0.2455], ["N", 0.0, 0.8333, 0.2455], ["N", 1.0, 0.3333, 0.2455], ["H", 0.3333, 1.0, 0.2682], ["H", 0.1667, 0.1667, 0.2682], ["H", 0.3333, 0.5, 0.2682], ["H", 0.5, 0.8333, 0.2682], ["H", 0.6667, 0.6667, 0.2682], ["H", 0.6667, 0.1667, 0.2682], ["H", 0.8333, 0.5, 0.2682], ["H", 0.0, 0.8333, 0.2682], ["H", 1.0, 0.3333, 0.2682], ["O", 0.3147, 0.9941, 0.9061], ["Si", 0.2966, 0.6855, 0.8909], ["Hf", 0.1663, 0.4891, 0.6926], ["Hf", 0.9563, 0.2347, 0.8706], ["Hf", 0.3437, 0.3021, 0.6969], ["O", 0.717, 0.8236, 0.8867], ["O", 0.4889, 0.9987, 0.9628], ["O", 0.8109, 0.9852, 0.7773], ["O", 0.5043, 0.051, 0.7175], ["O", 0.4053, 0.4018, 0.778], ["O", 0.4428, 0.4726, 0.8426], ["O", 0.5213, 0.3629, 0.7263], ["O", 0.7376, 0.7595, 0.8242], ["O", 0.928, 0.3674, 0.8998], ["O", 0.2785, 0.111, 0.9622], ["Hf", 0.6539, 0.8486, 0.7994], ["O", 0.0547, 0.555, 0.6667], ["N", 0.3769, 0.5017, 0.72], ["Hf", 0.2028, 0.101, 0.9237], ["O", 0.7149, 0.2643, 0.7347], ["O", 0.3401, 0.6495, 0.6678], ["O", 0.4174, 0.2618, 0.9105], ["O", 0.3123, 0.1187, 0.7195], ["Hf", 0.9969, 0.6398, 0.9375], ["Hf", 0.6856, 0.1793, 0.6892], ["O", 0.4851, 0.4738, 0.6652], ["O", 0.6658, 0.6905, 0.7164], ["O", 0.5598, 0.9676, 0.801], ["O", 0.9735, 0.8317, 0.7173], ["Hf", 0.511, 0.1613, 0.8881], ["Hf", 0.5001, 0.6335, 0.6871], ["O", 0.1649, 0.3829, 0.7996], ["O", 0.7109, 0.5424, 0.8444], ["Hf", 0.384, 0.8419, 0.8258], ["O", 0.864, 0.0856, 0.9097], ["N", 0.5341, 0.2083, 0.7954], ["Hf", 0.5433, 0.3939, 0.8133], ["N", 0.8278, 0.6565, 0.9538], ["Hf", 0.288, 0.4606, 0.9363], ["O", 0.0647, 0.0502, 0.7626], ["Hf", 0.8842, 0.6946, 0.8143], ["O", 0.1907, 0.273, 0.9185], ["Hf", 0.0774, 0.5126, 0.8167], ["O", 0.8506, 0.3188, 0.8422], ["O", 0.3424, 0.6824, 0.957], ["Si", 0.9368, 0.0748, 0.7547], ["Hf", 0.9207, 0.3965, 0.744], ["O", 0.5041, 0.0248, 0.6638], ["Hf", 0.3354, 0.9942, 0.689], ["O", 0.3096, 0.0393, 0.7713], ["Hf", 0.7843, 0.2832, 0.9319], ["O", 0.6622, 0.8022, 0.6647], ["O", 0.9948, 0.8516, 0.8431], ["Hf", 0.2337, 0.3329, 0.8353], ["O", 0.9809, 0.0011, 0.6651], ["O", 0.6333, 0.1001, 0.911], ["O", 0.7431, 0.8785, 0.9517], ["O", 0.5495, 0.7007, 0.7725], ["Hf", 0.61, 0.6526, 0.8591], ["O", 0.8225, 0.1513, 0.9622], ["O", 0.5272, 0.7794, 0.8446], ["O", 0.1187, 0.4191, 0.8528], ["Hf", 0.5023, 0.1894, 0.7458], ["Hf", 0.5608, 0.5478, 0.7507], ["O", 0.1468, 0.3982, 0.966], ["Hf", 0.8185, 0.77, 0.9181], ["O", 0.2554, 0.7379, 0.8612], ["N", 0.8061, 0.1243, 0.6654], ["O", 0.8659, 0.7015, 0.6667], ["O", 0.9581, 0.3287, 0.7027], ["Hf", 0.8312, 0.8412, 0.6921], ["O", 0.3223, 0.2118, 0.8206], ["Si", 0.3558, 0.0979, 0.805], ["O", 0.2508, 0.6784, 0.8031], ["Hf", 0.657, 0.1548, 0.8263], ["O", 0.9436, 0.4652, 0.9588], ["O", 0.2039, 0.8322, 0.7182], ["O", 0.1791, 0.8494, 0.6624], ["O", 0.0301, 0.8991, 0.9093], ["Si", 0.8618, 0.0452, 0.9445], ["Hf", 0.3453, 0.8667, 0.9382], ["O", 0.1551, 0.8011, 0.9604], ["O", 0.6371, 0.5856, 0.903], ["O", 0.1645, 0.2441, 0.7203], ["Hf", 0.6395, 0.9565, 0.8817], ["O", 0.9128, 0.6445, 0.8964], ["Hf", 0.0253, 0.7018, 0.6924], ["O", 0.335, 0.1611, 0.6646], ["O", 0.6852, 0.5352, 0.7848], ["O", 0.9317, 0.4479, 0.7866], ["O", 0.005, 0.0537, 0.9574], ["O", 0.0091, 0.7722, 0.7802], ["Hf", 0.9867, 0.1718, 0.6869], ["O", 0.0923, 0.1773, 0.8589], ["O", 0.3176, 0.5547, 0.8955], ["O", 0.2905, 0.9597, 0.8258], ["Hf", 0.5839, 0.4212, 0.9304], ["O", 0.8785, 0.019, 0.7203], ["N", 0.6884, 0.3566, 0.9042], ["Hf", 0.1201, 0.9102, 0.7505], ["O", 0.4413, 0.8201, 0.9038], ["O", 0.9829, 0.2385, 0.7577], ["Hf", 0.2156, 0.3754, 0.7555], ["O", 0.1726, 0.6837, 0.9117], ["O", 0.6821, 0.3217, 0.6658], ["Hf", 0.8116, 0.4514, 0.8667], ["O", 0.1486, 0.4984, 0.7387], ["N", 0.9852, 0.6122, 0.8415], ["O", 0.9412, 0.5606, 0.7231], ["N", 0.1736, 0.334, 0.6679], ["O", 0.6542, 0.3261, 0.9608], ["N", 0.5225, 0.0248, 0.8573], ["Hf", 0.0839, 0.7878, 0.8692], ["O", 0.6016, 0.2891, 0.8498], ["O", 0.7816, 0.0714, 0.85], ["O", 0.4545, 0.4685, 0.9584]]}, "definitions": "The barrier for holes is the channel's valence edge less the insulator's, and that for electrons is the insulator's conduction edge less the channel's. By our own rule, the glass's valence edge passes over one filled level for every 20 anions, which in oxides usually puts it 0.2 to 0.7 eV under the highest, and with nitrogen can put it further. Its conduction edge passes over up to as many empty levels that are spread over fewer than ten atoms.", "run_times": ["r²SCAN and HSE06 on the channel's crystal (4 atoms): 11 s on 16 vCPUs (Intel Xeon).", "melt, quench and vibrations of the glass with PET-MAD, 6 runs (102 atoms): 1,376 to 2,090 s each on 4 vCPUs (AMD EPYC).", "r²SCAN relaxation of the glass in the DFT code, 6 runs (102 atoms): 232 to 1,057 s each on 16 vCPUs (Intel Xeon).", "levels of the glass in the DFT code, once with HSE06 and twice with dielectric-dependent PBE0, 6 runs (102 atoms): 679 to 947 s each on 16 vCPUs (Intel Xeon).", "melt and quench of the insulator on the channel with PET-MAD, 10 runs (284 atoms): 782 to 2,667 s each on 16 vCPUs (AMD EPYC, Intel Xeon).", "r²SCAN relaxation of the stack in the DFT code, 10 runs (374 atoms): 452 to 1,276 s each on 16 vCPUs (Intel Xeon)."]}